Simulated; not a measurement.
{"formula": "BaMgSnTe3", "space_group": "P2_1/m", "property": "band gap", "method": {"name": "HSE06, without phonons or spin–orbit coupling, but for the values that name the coupling", "program": "dft", "known_error": "In our tests on 150 semiconductors to which it gave 1 to 4 eV, HSE06 missed the measured gap by 0.3 eV on average, and was up to about 1 eV too narrow in ionic ones."}, "notes": ["HSE06's band edges were sought on its k-mesh, at points where the ground state's bands lie at or near their edges, and where its own levels pointed to a narrower gap. So a place that symmetry doesn't fix is usually taken from those bands, and is only rough.", "The change that spin–orbit coupling makes to the gap is from HSE06 made self-consistent with it.", "In our tests on 16 gaps under 4 eV, HSE06 with the coupling was 0.2 eV narrower than measured on average, and it can be 1 eV narrower in an ionic crystal.", "Coordinates of k are in the reciprocal axes of the conventional cell."], "values": {"band_gap_eV": 2.05, "gap_type": "indirect", "valence_top_at": "zone-boundary point k = (0.5, 0, 0)", "conduction_bottom_at": "near k = (0.01, 0, −0.12)", "least_direct_gap_eV": 2.14, "least_direct_gap_at": "zone-boundary point k = (0.5, 0, −0.5)", "band_gap_with_spin_orbit_eV": 1.96, "least_direct_gap_with_spin_orbit_eV": 2.01}, "structure": {"cell": {"a": 9.555, "b": 4.581, "c": 10.359, "beta": 103.34}, "sites": [["Ba", "2e", 0.1855, 0.25, 0.2197], ["Mg", "2e", 0.0991, 0.25, 0.6083], ["Sn", "2e", 0.6568, 0.25, 0.1266], ["Te", "2e", 0.1034, 0.25, 0.8738], ["Te", "2e", 0.5611, 0.25, 0.8348], ["Te", "2e", 0.7939, 0.25, 0.4957]], "relaxed_in": "r²SCAN+rVV10", "starting_structure": "a calculated one from the Alexandria database"}, "ground_state": {"method": "r²SCAN+rVV10", "program": "dft", "energy_above_hull_meV_per_atom": 62, "band_gap_eV": 1.75, "band_gap_with_spin_orbit_eV": 1.69, "magnetic_order": "none"}, "run_times": {"this_property": ["HSE06 single point with band energies, 2 runs (12 atoms): 25 s (12 k-points, bands at 3 k-points) and 47 s (30 k-points, bands at 7 k-points) on 16 vCPUs (AMD EPYC).", "HSE06+SOC single point with band energies (12 atoms, 12 k-points, bands at 3 k-points): 1.9 min on 32 vCPUs (AMD EPYC).", "Together these used 79 vCPU-minutes."]}}